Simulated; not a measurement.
{"formula": "ZnInGaS4", "space_group": "I-4", "property": "spin–orbit splittings at the band edges", "method": {"name": "r²SCAN with spin–orbit coupling", "program": "dft", "known_error": "In our tests on 11 semiconductors with no atom heavier than tellurium, r²SCAN's split-off energies were typically 5% under the measured ones (in Carrier and Wei, arXiv:cond-mat/0403409), while its gaps are usually too narrow, and its spin splittings have had only one test against measurement (Sakano et al., arXiv:1205.3005)."}, "notes": ["The bands, and so the gap, were made self-consistent with spin–orbit coupling, with no atom moved.", "The remaining notes are on the crystal's structure and ground state.", "The gap in r²SCAN is typically 20 to 30% too narrow, by our tests."], "structure": {"cell": {"a": 5.522, "c": 10.468}, "sites": [["Zn", "2a", 0, 0, 0], ["In", "2b", 0, 0, 0.5], ["Ga", "2c", 0, 0.5, 0.25], ["S", "8g", 0.2374, 0.2412, 0.1348]], "relaxed_in": "r²SCAN", "starting_structure": "a calculated one, made by putting other elements into a structure from the Materials Project or the Crystallography Open Database and relaxing it with the learned potential PET-OMat"}, "values": {"r²SCAN_gap_without_the_coupling_eV": 2.46, "r²SCAN_gap_with_the_coupling_eV": 2.44, "valence_top_at": "Γ", "conduction_bottom_at": "Γ", "valence_split_off_energy_eV": 0.073, "valence_spin_splitting_meV": 0, "valence_spin_splitting_coefficient_α_eV_Å": "under 0.05", "conduction_spin_splitting_meV": 0, "conduction_spin_splitting_coefficient_α_eV_Å": "under 0.05"}, "ground_state": {"method": "r²SCAN", "program": "dft", "energy_above_hull_meV_per_atom": 3, "magnetic_order": "none"}, "notes_on_the_results": {"notes": ["Without the coupling, the valence edge at Γ has three levels within 24 meV. With it, the second pair of levels there lies 14 meV lower than the first, and the third 82 meV lower. That fits one threefold level which the crystal field has split, with a split-off energy of 73 meV, though the levels' orbitals weren't examined.", "Without the coupling, the conduction edge isn't a threefold level that lies clear of the other bands, so it gets no split-off energy.", "Spins at the valence edge: the band's two branches lie within 1 meV of each other. Near Γ they have no splitting that is linear in k, or one with a coefficient under 0.05 eV Å. The fit gives about 0.015, which is too small to be resolved here.", "Spins at the conduction edge: the band's two branches lie within 1 meV of each other. Near Γ they have no splitting that is linear in k, or one with a coefficient under 0.05 eV Å."]}, "run_times": {"this_property": ["r²SCAN+SOC single point with band energies (7 atoms, 4×4×4 k-mesh, with a search for the band edges over many further k-points): 12 s on 16 vCPUs (AMD EPYC)."]}}